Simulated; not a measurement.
{"formula": "Li10B14O25Cl2", "space_group": "F23", "property": "spin–orbit splittings at the band edges", "method": {"name": "r²SCAN with spin–orbit coupling", "program": "dft", "known_error": "In our tests on 11 semiconductors with no atom heavier than tellurium, r²SCAN's split-off energies were typically 5% under the measured ones (in Carrier and Wei, arXiv:cond-mat/0403409), while its gaps are usually too narrow, and its spin splittings have had only one test against measurement (Sakano et al., arXiv:1205.3005)."}, "notes": ["The bands, and so the gap, were made self-consistent with spin–orbit coupling, with no atom moved.", "Coordinates of k are in the reciprocal axes of the conventional cell.", "The remaining notes are on the crystal's structure and ground state.", "The gap in r²SCAN is typically 20 to 30% too narrow, by our tests."], "structure": {"cell": {"a": 12.093}, "sites": [["Li", "16e", 0.1153, 0.1153, 0.1153], ["Li", "24f", 0.2929, 0, 0], ["B", "16e", 0.3309, 0.3309, 0.3309], ["B", "16e", 0.8507, 0.8507, 0.8507], ["B", "24g", 0.5007, 0.25, 0.25], ["O", "4c", 0.25, 0.25, 0.25], ["O", "48h", 0.0677, 0.1507, 0.7719], ["O", "48h", 0.0702, 0.2316, 0.3477], ["Cl", "4a", 0, 0, 0], ["Cl", "4b", 0.5, 0.5, 0.5]], "relaxed_in": "r²SCAN", "starting_structure": "a calculated one from the Materials Project"}, "values": {"r²SCAN_gap_without_the_coupling_eV": 7.06, "r²SCAN_gap_with_the_coupling_eV": 7.06, "valence_top_at": "near k = (0.17, 0.08, 0)", "conduction_bottom_at": "Γ", "valence_spin_splitting_meV": 2, "conduction_spin_splitting_meV": 0, "conduction_spin_splitting_coefficient_α_eV_Å": "under 0.05"}, "ground_state": {"method": "r²SCAN", "program": "dft", "energy_above_hull_meV_per_atom": 0, "magnetic_order": "none"}, "notes_on_the_results": {"notes": ["Without the coupling, neither edge is a threefold level that lies clear of the other bands, so no split-off energy is given.", "Spins at the valence edge: the band's two branches lie 2.2 meV apart. The edge lies 0.097 Å⁻¹ from Γ, where time reversal makes them meet, and 4.2 meV higher than the band there. That is more than the splitting, so the edge has been moved by something else, and no linear coefficient describes it.", "Spins at the conduction edge: the band's two branches lie within 1 meV of each other. Near Γ they have no splitting that is linear in k, or one with a coefficient under 0.05 eV Å."]}, "run_times": {"this_property": ["r²SCAN+SOC single point with band energies (51 atoms, 3×3×3 k-mesh, with a search for the band edges over many further k-points): 72 s on 16 vCPUs (AMD EPYC)."]}}